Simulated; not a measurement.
{"defect": "Ga in place of Si", "place": "1.1 Å into the amorphous SiO₂ from interface 2, Si₃N₄ under SiO₂", "stack": "SiO₂ on Si₃N₄", "series": ["an impurity on one Si site of amorphous SiO₂ (at atom Si153) in a stack of SiO₂ on Si₃N₄, by its element"], "model": "The clean cell has 264 atoms and is 11.3 × 11.3 Å in the plane. It repeats 14 Å of amorphous Si₃N₄ and 12 Å of amorphous SiO₂, with no vacuum. The two glasses are one small, fully bonded network, of about 2.8 g/cm³ in the nitride and 2.3 in the oxide. 7% of the nitride's atoms are H, which its band edges and permittivity leave out. The cell is one of 48 networks that were annealed by switching bonds under a model of springs, with 11 H atoms on chosen sorts of site. The learned potential PET-MAD relaxed the lowest, and r²SCAN chose among eight for a low energy, a clean gap and a usual density. The cell was aged until 47 anneals and pushes with PET-MAD proposed nothing that r²SCAN put 0.01 eV lower. r²SCAN then relaxed its atoms and its period. A real interface has many local structures, and this is only one.", "method": "Plane-wave PAW DFT in our DFT code, with waves that fade out about a cutoff of 510 eV and end at 561, the one k-point (¼, ¼, ¼) and 0.01 eV of Gaussian smearing. The meta-GGA r²SCAN and the screened hybrid HSE06 each relaxed all the atoms, at a fixed lattice. The learned potential PET-MAD, which knows no charge, relaxed 48 starts near this site and proposed 12 forms. Rough neutral single points, and then the relaxed states' orbitals, suggested which charges could be stable with the Fermi level between about -1.6 and 5.1 eV on HSE06's scale below. No charge past ±4 was tried, nor past ±2 in a cell that differs from the clean one only by an O atom or an added H. r²SCAN relaxed the likeliest forms, and some that were built by rule, with the charge 0 or −1. In each charge that it held, it also relaxed any new form among the lowest two that another learned potential found from those forms and 32 or more distortions. That search had two rounds, whose starts and forms are counted together, repeats included. The second had more and other distortions, and handed up to twice as many forms to r²SCAN. HSE06 relaxed the lowest of them and further starts, with the charge +1, 0 or −1. Each charge's lowest state was then solved again, in every functional, with a free spin and a search for lower electronic states. A charge counts only if it stays at the defect. Its periodic images are removed by this study's own solution of Komsa and Pasquarello's model, with a Gaussian charge and a fitted dipole between layers of calculated permittivity, lined up at the far atoms. As a check, HSE06 relaxed each state again in a cell of twice the area, without that search. A layer's band edges are calculated apart, in the same functional on a k-mesh, and lined up by the potential at its inner atoms. They are the bulk material's, and lack a thin layer's confinement, though a monolayer's are those of the lone sheet. A crystal's have r²SCAN's shift from spin–orbit coupling, which nothing else has, and a glass's lie in the tails of its bands. No energy has vibrations or temperature.", "known_errors": "Against 10 measured levels of dangling bonds at Si and SiC under SiO₂, HSE06 was 0.58 eV off on average (28% of the gap). That failed our check, as it did no better between like cases than predicting no change. On Si its +1/0 levels were on average 0.31 eV too low (28%), and its 0/−1 levels 0.13 eV too high (12%). On SiC those of a C adatom over a second-layer C, which may not be the measured centre, were 2.01 eV too high (62%). Against 46 measured levels of main-group defects in bulk crystals, placed in the middle of such stacks' channels, HSE06 gave a value for 43, and was 0.13 eV off on average (7% of the gap). That missed our marks, but beat predicting no change between like cases. Against 24 measured levels of transition metals placed likewise, HSE06 was 0.18 eV off on average (13% of the gap). That passed our check. Against 9 measured levels in insulators, which are less surely assigned, HSE06 gave a value for 7, and was 0.54 eV off on average (8% of the insulator's calculated gap), mostly too low. That missed our marks, but beat predicting no change between like cases. Against 36 measured valence offsets at insulators, HSE06 was 0.73 eV off on average (36% of their size), mostly too low. That missed our marks, but beat predicting no change between like cases. HSE06's isotropic hyperfine couplings were a median of 22% from 9 measured ones. That missed our marks, but beat predicting no change between like cases. This stack's HSE06 barrier for holes from amorphous Si₃N₄ into amorphous SiO₂, as a mean over its interfaces, is 0.28 eV (11%) under one laboratory's measurement. At the nitride's K centre (a dangling bond on Si with three N behind it), HSE06 had the neutral's spin on that Si, as measured, at 6 of 6 sites, and the measured negative U at 2 of 6 sites (with no value at 1). The mean of its two levels was 1.22 eV too low (27% of the gap). This is no independent check. A 4×4 k-mesh moved r²SCAN's formation energies of seven defects by up to 0.03 eV (about 1%) in a stack on Si that is 12 Å wide, and a Si vacancy's by 0.18 eV (about 5%) in one of 11 Å. The search for forms had one round unless the method says two, and it can miss a lower one, above all in a glass. After one round, a harder search put some charge over 0.1 eV lower in r²SCAN in 18 of 70 random defects, by 0.55 eV on average (19% of those formation energies) and up to 1.3. After two, a third round did so in 8 of 50 others, by 0.47 eV on average (23% of those formation energies) and up to 1.0. A state with fewer than two unpaired electrons had our DFT code's light search for lower electronic states, and its standard one lowered none of 180 such states. In 139 defects, VASP's r²SCAN levels on the same structures differed by 0.02 eV on average (0.8% of the first layer's HSE06 gap).", "notes": ["The defect may have further levels in its own layer's wider gap, since a charge whose orbital lies in the bands of amorphous Si₃N₄ can't be kept on it here."], "conventions": "Edges, levels and orbitals count from each functional's own valence edge of amorphous Si₃N₄, where that layer comes nearest to the defect. A formation energy has the Fermi level there, and exchanges atoms with α-Ga and Si. A solid element has its r²SCAN structure, a dense k-mesh, and no spin unless it's Cr, Mn, Fe, Co or Ni. A hybrid's energy for a metal is a doubtful zero, as the program often warned there of an unstable state, and its search lowered Co and Ni by 0.1 to 0.3 eV an atom. Atoms keep their numbers in the clean stack. The near atoms' places count from the defect's centre, with z across the layers. Each is at its periodic image nearest that, so a bond may cross the cell's edge. An IAO charge is an atom's charge in our DFT code's intrinsic atomic orbitals. A distortion includes any shift of whole layers against each other, which so small a cell can exaggerate.", "the_site_in_the_clean_stack_in_HSE06": {"atoms": [{"atom": "Si153", "bonds_angstrom": ["O 1.621", "O 1.631", "O 1.643", "N 1.709"], "bond_angles_degrees": [95.8, 98.7, 106.1, 113.4, 114.9, 128.6], "iao_charge": 1.75}]}, "band_edges_eV": {"HSE06": {"amorphous Si₃N₄": {"valence": 0.0, "conduction": 4.44}, "amorphous SiO₂": {"valence": -2.34, "conduction": 5.14}}, "HISS": {"amorphous Si₃N₄": {"valence": 0.0, "conduction": 5.27}, "amorphous SiO₂": {"valence": -2.55, "conduction": 5.99}}, "TASK": {"amorphous Si₃N₄": {"valence": 0.0, "conduction": 4.51}, "amorphous SiO₂": {"valence": -2.29, "conduction": 6.21}}, "r²SCAN": {"amorphous Si₃N₄": {"valence": 0.0, "conduction": 3.55}, "amorphous SiO₂": {"valence": -2.11, "conduction": 4.25}}}, "lowest held charges as the Fermi level rises through the gap of amorphous Si₃N₄": {"HSE06": ["0", "−1"], "HISS": ["0", "−1"], "TASK": ["−1"], "r²SCAN": ["−1"]}, "charge_transition_levels": [{"charges": "0/−1", "eV": {"HSE06": 0.12, "HISS": 0.52, "TASK": -0.41}, "against amorphous Si₃N₄": {"in the gap": ["HSE06", "HISS"], "under the valence edge": ["TASK"]}, "in_HSE06": {"both_charges_can_be_the_lowest": true, "mass_weighted_distortion_angstrom_root_u": 1.9, "from the edges of amorphous Si₃N₄, eV": {"over_valence": 0.12, "under_conduction": 4.32}, "from the edges of amorphous SiO₂, eV": {"over_valence": 2.46, "under_conduction": 5.02}, "at the fixed atoms of charge 0": {"vertical_level_eV": 1.15, "relaxation_energy_eV": 1.03}, "eV in a cell of twice the area": 0.12}}], "charge_states": [{"charge": "0", "formation_energy_eV": {"HSE06": 4.41, "HISS": 4.67}, "in_HSE06": {"net_spin_moment_mu_B": 1, "atoms": [{"atom": "Ga265", "bonds_angstrom": {"O231": 1.79, "O192": 1.799, "O238": 1.812, "N20": 2.005}, "bond_angles_degrees": [86.7, 95.5, 105.3, 108.6, 109.6, 147.9], "iao_charge": 1.14}, {"atom": "N20", "bonds_angstrom": {"Si177": 1.706, "Si179": 1.719, "Ga265": 2.005}, "bond_angles_degrees": [110.3, 121.2, 128.4], "iao_charge": -0.75, "iao_charge_in_the_clean_stack": -1.15}], "new_bonds_angstrom": {"N20–Ga265": 2.0, "O192–Ga265": 1.8, "O231–Ga265": 1.79, "O238–Ga265": 1.81}, "largest_move_of_a_host_atom_angstrom": {"within 5 Å": 0.35, "beyond": 0.15}, "hirshfeld_spins": {"N20": 0.61, "N57": 0.1}, "hyperfine_couplings_MHz": [{"atom": "N20", "isotope": "N-14", "isotropic": 24.5, "principal_values": [-11.3, -10.8, 95.5]}, {"atom": "Ga265", "isotope": "Ga-69", "isotropic": -55.8, "principal_values": [-59.3, -54.9, -53.3]}, {"atom": "N57", "isotope": "N-14", "isotropic": 19.3, "principal_values": [13.1, 13.2, 31.5]}, {"atom": "Si177", "isotope": "Si-29", "isotropic": 29.8, "principal_values": [28.8, 29.5, 31.1]}], "localised_orbitals": [{"eV": 0.62, "spin": "down", "filling": 0.0, "share_on_the_near_atoms": 0.73, "largest_shares": {"N20": 0.6, "N57": 0.1}}], "included_correction_for_periodic_images_eV": 0.0, "near_atoms_angstrom": {"Ga265": [0.0, 0.0, 0.0], "O231": [-1.35, -1.02, -0.57], "O192": [0.93, -1.35, 0.75], "O238": [1.14, 1.37, -0.34], "N20": [-0.78, 1.16, 1.44], "O204": [1.35, -0.89, -2.26], "Si180": [2.17, 1.79, 0.81], "Si112": [0.97, -1.55, 2.31], "Si137": [-1.27, -2.65, -0.67], "O228": [-1.32, 2.8, -0.52], "O261": [2.47, 0.57, 1.85], "Si179": [-1.51, 2.67, 1.07], "Si177": [-0.94, 0.82, 3.1], "N41": [0.23, -0.39, 3.36], "O223": [0.01, -3.08, -1.53], "Si160": [0.53, -2.22, -2.77], "O240": [-1.27, 0.99, -3.35]}}, "change of HSE06's formation energy in a cell of twice the area, eV": 0.0}, {"charge": "−1", "formation_energy_eV": {"HSE06": 4.54, "HISS": 5.2, "r²SCAN": 3.83}, "in_HSE06": {"net_spin_moment_mu_B": 0, "atoms": [{"atom": "Ga265", "bonds_angstrom": {"O231": 1.814, "O192": 1.823, "O238": 1.838, "N20": 1.885}, "bond_angles_degrees": [91.8, 92.0, 106.4, 112.2, 113.7, 140.2], "iao_charge": 1.12}], "new_bonds_angstrom": {"N20–Ga265": 1.88, "O192–Ga265": 1.82, "O231–Ga265": 1.81, "O238–Ga265": 1.84}, "largest_move_of_a_host_atom_angstrom": {"within 5 Å": 0.31, "beyond": 0.1}, "included_correction_for_periodic_images_eV": 0.16, "near_atoms_angstrom": {"Ga265": [-0.04, 0.08, 0.09], "O231": [-1.31, -1.0, -0.62], "O192": [0.89, -1.34, 0.76], "O238": [1.21, 1.32, -0.43], "N20": [-0.69, 1.21, 1.46], "O204": [1.41, -0.92, -2.28], "Si180": [2.15, 1.79, 0.78], "Si112": [0.96, -1.55, 2.31], "Si137": [-1.23, -2.62, -0.66], "O261": [2.47, 0.59, 1.84], "O228": [-1.33, 2.8, -0.51], "Si179": [-1.46, 2.62, 1.09], "Si177": [-0.96, 0.79, 3.02], "N41": [0.21, -0.41, 3.37], "O223": [0.03, -3.09, -1.54], "Si160": [0.56, -2.22, -2.76], "O240": [-1.26, 0.99, -3.36]}}, "change of HSE06's formation energy in a cell of twice the area, eV": 0.0}], "to_add_to_HSE06's_formation_energies_eV": {"with Si from amorphous SiO₂ that is in equilibrium with the element O": -8.58}, "charges_tried_and_not_held": {"HSE06": {"+1": "the charge or a change of bonds went elsewhere in the stack"}, "r²SCAN": {"0": "a hole lay in the stack's own filled states, wholly or in part"}}, "agreement_of_the_functionals": {"formation_energies_of_one_sign": "2 of 2"}, "run_times": ["r²SCAN relaxation in our DFT code (264 atoms): 37 s on 16 vCPUs (AMD EPYC).", "search of the defect's forms with the learned potential PET-MAD, 2 runs (264 atoms): 229 to 280 s each on 16 vCPUs (AMD EPYC).", "r²SCAN single point with a search for lower states in our DFT code (264 atoms): 89 s on 16 vCPUs (AMD EPYC).", "r²SCAN rough single points on the proposed forms in our DFT code, 2 runs (264 atoms): 61 to 118 s each on 16 vCPUs (AMD EPYC 9755).", "r²SCAN relaxation in our DFT code, 7 runs (264 atoms): 10 to 22 s each on one H100.", "relaxations with a learned potential, and not DFT, 2 runs (264 atoms): 3 to 12 s each on one shared H100.", "r²SCAN single point with a search for lower states in our DFT code (264 atoms): 11 s on one H100.", "HSE06 relaxation in our DFT code (264 atoms): 22 s on one H200.", "HSE06 single point with a search for lower states in our DFT code (264 atoms): 29 s on one H200.", "HSE06 relaxation in our DFT code, 6 runs (264 to 528 atoms): 13 to 61 s each on one H100.", "HSE06 single point with a search for lower states in our DFT code, 3 runs (264 atoms): 29 to 52 s each on one H100.", "HISS single point with a search for lower states in our DFT code, 2 runs (264 atoms): 49 to 50 s each on one H100.", "HISS single point with a search for lower states in our DFT code (264 atoms): 62 s on one H200.", "TASK single point with a search for lower states in our DFT code, 2 runs (264 atoms): 13 to 15 s each on one H100.", "TASK single point with a search for lower states in our DFT code (264 atoms): 92 s on 16 vCPUs (AMD EPYC).", "HSE06 relaxation in our DFT code (528 atoms): 490 s on 60 vCPUs (Intel Xeon)."]}